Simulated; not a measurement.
{"material": "amorphous Zr₆₂W₃₈", "nominal_atomic_percent": {"W": 38.0, "Zr": 62.0}, "how_its_cells_were_made": "The learned potential PET-MAD-S 1.6 cooled 6 melts of about 100 atoms (starting temperature 2400 to 2700 K) at 19 to 58 K/ps, with its pressure corrected to DFT's, to 45% of their starting temperature, and then to 300 K in a few ps. VASP, in r²SCAN at one k-point, without spin, then relaxed each glass's atoms and volume at 0 K. So fast a quench leaves more disorder than a real glass has, and the composition may really crystallise or unmix.", "cell": "Number 1 of 6. One cell's values scatter about the glass's.", "atoms_in_the_cell": {"W": 38, "Zr": 62}, "structure": {"method": "A learned potential's quench, relaxed in r²SCAN by VASP.", "cubic_cell_side_angstrom": 12.696, "positions_angstrom": {"W": [[6.95, 11.22, 1.19], [6.37, 8.49, 5.24], [1.99, 9.03, 11.62], [8.2, 2.28, 4.0], [2.03, 10.26, 9.09], [3.69, 1.82, 8.4], [5.37, 3.73, 7.72], [12.53, 3.63, 10.94], [11.65, 1.08, 9.93], [0.92, 3.16, 3.29], [7.61, 5.91, 1.58], [6.47, 8.28, 2.48], [2.95, 10.52, 3.7], [2.75, 4.52, 7.44], [7.47, 4.17, 5.72], [1.41, 1.59, 11.04], [0.97, 2.77, 8.5], [7.63, 7.02, 9.99], [1.52, 0.16, 8.79], [3.83, 1.82, 12.18], [6.48, 3.87, 2.7], [6.57, 11.13, 6.11], [0.67, 8.9, 7.35], [3.59, 6.73, 11.86], [5.42, 10.41, 3.66], [8.02, 4.99, 11.66], [8.98, 0.27, 2.14], [11.01, 3.3, 8.53], [8.63, 8.43, 1.21], [9.4, 1.14, 8.58], [5.75, 12.0, 11.71], [9.63, 10.79, 0.54], [10.21, 10.93, 10.64], [6.34, 7.31, 12.24], [9.67, 2.67, 6.26], [9.84, 2.9, 11.1], [8.63, 9.58, 6.24], [6.23, 5.98, 4.16]], "Zr": [[8.42, 0.31, 11.39], [2.15, 4.18, 0.63], [3.84, 7.87, 3.83], [4.18, 12.52, 5.65], [0.84, 9.17, 4.32], [4.68, 11.8, 8.66], [6.49, 0.32, 3.75], [2.61, 7.28, 9.06], [1.54, 0.31, 3.8], [0.19, 11.46, 11.24], [4.61, 6.09, 1.7], [11.48, 11.21, 8.27], [5.37, 4.18, 12.48], [10.44, 5.57, 10.28], [4.43, 9.36, 0.73], [11.2, 10.44, 5.44], [4.65, 9.11, 10.4], [7.99, 11.45, 8.6], [9.22, 12.6, 5.64], [11.09, 0.71, 0.16], [8.41, 10.43, 3.52], [12.01, 9.05, 0.21], [2.16, 2.15, 5.93], [11.36, 7.53, 5.89], [1.55, 10.7, 1.31], [11.17, 1.79, 3.63], [5.95, 1.99, 10.16], [8.79, 7.37, 4.09], [11.97, 1.03, 6.75], [2.93, 4.89, 4.1], [11.11, 8.57, 2.82], [7.64, 6.61, 6.98], [3.91, 2.47, 2.45], [9.68, 8.54, 8.57], [11.86, 3.47, 1.05], [1.81, 7.62, 1.5], [11.57, 11.59, 2.62], [3.69, 9.45, 6.46], [4.18, 12.31, 1.73], [3.11, 11.83, 11.36], [12.34, 8.56, 9.89], [8.84, 3.06, 1.09], [2.85, 4.16, 10.3], [7.51, 9.88, 11.28], [0.19, 5.61, 8.56], [6.41, 1.45, 0.83], [0.01, 5.79, 3.16], [6.32, 8.9, 8.08], [6.84, 1.34, 7.06], [1.59, 6.68, 5.99], [0.6, 6.28, 11.7], [10.44, 5.93, 0.88], [9.72, 4.58, 3.74], [8.09, 3.88, 8.81], [12.49, 4.01, 5.83], [9.7, 8.0, 11.56], [5.02, 2.94, 5.19], [5.39, 5.77, 9.66], [1.42, 11.51, 6.38], [1.4, 1.17, 1.09], [4.69, 6.35, 6.56], [10.05, 5.36, 6.98]]}}, "density": {"method": "The volume that VASP's r²SCAN gave after the learned potential's quench.", "known_error": "Against 31 measured amorphous metals it was 3% high on average, and its root-mean-square error in a change was 9%.", "g_per_cm3": 10.3}, "resistivity": {"method": "Calculated by the Kubo–Greenwood formula, in r²SCAN without spin, by our plane-wave PAW DFT code, at 500 eV on a shifted 3×3×3 mesh. The formula's delta function is broadened to a half-width of 0.1 eV at 1/e of its height. The conductivity is averaged over the axes. The structure is VASP's relaxed one, with no thermal motion, so the temperature enters only by the Fermi function. Spin–orbit coupling, localisation beyond the cell, and a real sample's impurities, voids and surfaces are left out.", "known_error": "It narrowly missed our bar on 93 measured amorphous metals with under 40% of Mn, Fe and Co. It was about 10% low on average, and the root-mean-square error of the logarithm was 26% (32% among films), against 53% for one constant. By a split made afterwards, the 71 that are based on transition metals give 21% against 28%, with 83% of clearly different pairs in the right order, where our bar is 85%. All ten that measure over 300 µΩ cm came out at 0.4 to 0.7 of that. Only one of the 93 held nitrogen, and none was a boride or phosphide of an early transition metal.", "at_300_k_microohm_cm": 151.0, "at_other_broadenings_microohm_cm": {"0.05 eV": 153.0, "0.2 eV": 148.0, "0.4 eV": 139.0}, "notes_on_the_results": {"cautions": ["Among the checked alloys that were calculated at 100 to 200 µΩ cm, one constant did as well as this method (22%), so a small difference from another such alloy may not be real."]}}, "density_of_states": {"method": "Our sums over the same levels, in r²SCAN without spin, by our plane-wave PAW DFT code, each broadened by exp(−x²/s²) with s = 0.15 eV, and counting both spins.", "known_error": "It wasn't checked against measurements. A measured Sommerfeld coefficient is larger than the bare one, by the electrons' coupling to vibrations and spins.", "at_the_fermi_level_per_ev_and_atom": 0.97}, "run_times": ["r²SCAN ground state and Kubo–Greenwood sums in our DFT code (100 atoms): 371 s on 16 vCPUs (AMD EPYC)."]}